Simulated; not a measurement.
{"formula": "Al4TiO8", "space_group": "C2/m", "property": "point defect", "of": {"defect": "Nb on Ti's site"}, "method": {"name": "DD-RSH-CAM supercell at one k-point, with the atoms held where r²SCAN left them after a search in PBEsol, and corrected for its size", "program": "VASP 6.6.1, with our DFT code for the band gap and the permittivities, and pydefect 0.10.1 for the correction", "known_error": "Seventeen donors' levels were 0.19 eV from measured ones on average, but the six deeper than 0.1 eV were 0.4 off and the worst 1.7."}, "notes": ["Charges from +1 to −1 were calculated, in a supercell of 104 atoms whose images lie 11.0 Å apart. There, at one mean-value k-point, away from Γ, VASP relaxed ten defect structures with PBEsol, and then, with r²SCAN, the best at each charge that the defect held. A relaxation stops, often at its first step in the second functional, once it is predicted to gain under 4 meV more in the first or 8 meV in the second, and that gain is counted. One that runs out of steps may have up to 50 meV left. The size correction (after Kumagai and Oba) uses a static permittivity of 8 to 43 by axis.", "The remaining notes are on the crystal's structure and ground state.", "The gap in r²SCAN is typically 20 to 30% too narrow, by our tests."], "caution": "Some of these results are doubtful; see the notes after them.", "structure": {"cell": {"a": 11.724, "b": 2.935, "c": 9.248, "beta": 123.82}, "sites": [["Al", "4i", 0.238, 0, 0.6323], ["Al", "4i", 0.4631, 0, 0.2892], ["Ti", "2a", 0, 0, 0], ["O", "4i", 0.1047, 0, 0.6846], ["O", "4i", 0.1702, 0, 0.2259], ["O", "4i", 0.3564, 0, 0.5435], ["O", "4i", 0.439, 0, 0.0834]], "relaxed_in": "r²SCAN", "starting_structure": "a calculated one, made by putting other elements into a structure from the Materials Project or the Crystallography Open Database and relaxing it with the learned potential PET-OMat"}, "values": {"stable_charges": null, "transition_levels": null}, "ground_state": {"method": "r²SCAN", "program": "our DFT code", "energy_above_hull_meV_per_atom": 21, "magnetic_order": "none"}, "notes_on_the_results": {"notes": ["VASP then ran DD-RSH-CAM on three of the defect's structures and on the perfect cell, with the atoms held. Those are the states that were stable in r²SCAN or might become so, with any other spin that lay lowest in PBEsol but that neither of the two could hold, and the hybrid hasn't tested any other charge. The valence-band top is the perfect cell's highest level, moved by r²SCAN's step from its k-point to the true top, and the gap of 6.2 eV is DD-RSH-CAM's by our DFT code. DD-RSH-CAM's share of exact exchange falls from 100% at short range to 29% at long range, which is the inverse of the crystal's electronic permittivity, and is half way between at 0.3 Å. Where a band edge is made of d levels whose shell isn't full, DD-RSH-CAM's gap can be far too wide: by 1 to 3 eV in the monoxides from MnO to NiO (Liu et al., 2020, J. Phys.: Condens. Matter 32, 015502). In our tests it is 0.7 eV too wide in TiO₂, whose shell is empty, and in LiCoO₂, whose cobalt has no moment, it is 6.5 eV where HSE06 gives 4.2.", "Its levels in DD-RSH-CAM aren't settled, since not every run finished soundly.", "Counting from the valence-band top, the study from r²SCAN's energies, in HSE06's gap of 4.2 eV, has (+1/0) at 3.24 eV; (0/−1) at 3.95 eV. That puts (+1/0) 0.94 eV and (0/−1) 0.23 eV below HSE06's conduction-band bottom. Not all of that study's levels are settled.", "These further numbers aren't settled. By DD-RSH-CAM's own states, at 0 and −1, (0/−1) lies 0.30 eV below the conduction-band bottom."]}, "run_times": {"this_property": ["Our DFT code, r²SCAN DFPT permittivity and Born charges with their ground state (13 atoms, 108 k-points, further k-points of its own for the field's response): 21 s on 4 vCPUs (Intel Xeon 6975P-C).", "Our DFT code, RPA@r²SCAN dielectric matrix at one q-point with its ground state (13 atoms, 5 k-points, 1,186 empty bands, 150 eV screening cutoff): 17 s on 16 vCPUs (AMD EPYC).", "Our DFT code, DD-RSH-CAM single point (13 atoms, 108 k-points): 50 s on 16 vCPUs (AMD EPYC).", "Our DFT code, DD-RSH-CAM's screened stand-in single point with band energies (13 atoms, 108 k-points, bands at 3 k-points): 68 s on 16 vCPUs (AMD EPYC).", "Our DFT code, r²SCAN single point (13 atoms, 80 k-points): 6 s on 4 vCPUs (Intel Xeon 6975P-C).", "Our DFT code, HSE06 single point with band energies (13 atoms, 108 k-points, bands at 3 k-points): 63 s on 16 vCPUs (AMD EPYC).", "Our DFT code, r²SCAN single point with band energies (13 atoms, 144 k-points, bands at 4 k-points): 9 s on 4 vCPUs (AMD EPYC).", "Our DFT code, r²SCAN DFPT Γ-point phonons, permittivity and Born charges with their ground state (13 atoms, 108 k-points, further k-points of its own for the field's response): 40 s on 4 vCPUs (Intel Xeon 6975P-C).", "pydefect, finite-size charge corrections, 11 runs: 2 to 4 s each on 4 vCPUs (AMD EPYC), summing to 32 s.", "Its runs, timed or not, include those on the perfect crystal, and the semilocal search for the defect's structures."]}}